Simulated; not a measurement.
{"formula": "CuInS2", "space_group": "I-42d", "property": "point defect", "of": {"defect": "S vacancy"}, "method": {"name": "r²SCAN supercell at one k-point, searched from several starting structures in PBEsol, corrected for its size, and set against HSE06's band edges", "program": "VASP 6.6.1, with our DFT code for the band edges and the permittivity, and pydefect 0.10.1 for the correction", "known_error": "Seven anion vacancies' levels were 0.6 eV from measured ones on average; formation energies were 0.5 eV off for Schottky and Frenkel pairs, nearly all in halides, and a like calculation of neutral oxygen vacancies was 0.8 eV off."}, "notes": ["The remaining notes are on the crystal's structure and ground state.", "r²SCAN puts Cu's and Ag's filled d levels too high, so such a compound's gap is typically 0.6 to 1.1 eV too narrow, and can close."], "caution": "Some of these results are doubtful; see the notes after them.", "structure": {"cell": {"a": 5.522, "c": 11.131}, "sites": [["Cu", "4a", 0, 0, 0], ["In", "4b", 0, 0, 0.5], ["S", "8d", 0.2217, 0.25, 0.125]], "relaxed_in": "r²SCAN", "starting_structure": "a measured one from the Crystallography Open Database"}, "values": {"host_band_gap_eV": 1.19, "stable_charges": [0], "transition_levels": [], "formation_energy_with_fermi_level_at_valence_band_top_eV": {"0": 1.03, "-1": 2.64}, "formation_energy_with_fermi_level_in_mid_gap_eV": 1.03, "growth_for_these_energies": {"favours_the_defect": "most", "chemical_potentials_from_elements_at_0_K_eV": {"S": -1.16}, "in_equilibrium_with": ["elemental Cu", "solid InS from the Materials Project"]}, "opposite_growth": {"chemical_potentials_from_elements_at_0_K_eV": {"S": -0.05}, "in_equilibrium_with": ["solid Cu₂InS₃ from Alexandria", "solid CuIn₅S₈ from the Materials Project"], "adds_to_formation_energy_eV": 1.11}}, "ground_state": {"method": "r²SCAN", "program": "our DFT code", "energy_above_hull_meV_per_atom": 0, "magnetic_order": "none"}, "notes_on_the_results": {"notes": ["Charges from +2 to −2 were calculated, in a supercell of 48 atoms whose images lie 10.4 Å apart. There, at one mean-value k-point, away from Γ, VASP relaxed twelve defect structures with PBEsol, and then, with r²SCAN, the best at each charge that the defect held. A relaxation stops, often at its first step in the second functional, once it is predicted to gain under 4 meV more in the first or 8 meV in the second, and that gain is counted. One that runs out of steps may have up to 50 meV left. The size correction (after Kumagai and Oba) uses a static permittivity of 11.0 to 11.5 by axis, from our DFT code's perturbation theory with r²SCAN. That functional gives this crystal a direct gap of only 0.36 eV, so the permittivity is a rough one, from a coarse k-mesh that avoids the points of high symmetry.", "Aligned by the mean electrostatic potential, HSE06's valence-band top lies 0.69 eV below r²SCAN's, and its conduction-band bottom 0.13 eV above r²SCAN's, whose gap is 0.38 eV with the supercell's settings. Unless it is said below, a deep level stays put while those edges move, so its depth changes by that edge's shift.", "The defect is neutral at every Fermi level, with no level in the gap. No negative state was found to be stable in the gap (though the crossing (0/−1) lies only 0.42 eV inside the conduction band).", "At a charge of 0, its 2 nearest Cu (at first 2.31 Å away) move about 0.55 Å outwards, and its 2 nearest In (at first 2.49 Å away) move about 0.45 Å inwards.", "With the Fermi level at the valence-band top, the formation energy is 4.42 eV at a charge of −2. By these runs that charge is never stable, and in a larger cell the defect may not keep it."]}, "run_times": {"this_property": ["Our DFT code, r²SCAN single point (8 atoms, 75 k-points): 6 s on 4 vCPUs (AMD EPYC).", "Our DFT code, HSE06 single point (8 atoms, 5×5×5 k-mesh): 32 s on 16 vCPUs (AMD EPYC).", "Our DFT code, r²SCAN single point with band energies (8 atoms, 147 k-points, bands at 4 k-points): 9 s on 4 vCPUs (AMD EPYC).", "Our DFT code, r²SCAN DFPT permittivity and Born charges with their ground state (8 atoms, 75 k-points): 8.7 min on 4 vCPUs (AMD EPYC).", "Our DFT code, r²SCAN DFPT Γ-point phonons with their ground state (8 atoms, 75 k-points): 4.8 min on 16 vCPUs (AMD EPYC).", "pydefect, finite-size charge corrections, 11 runs: 2 to 3 s each on 4 vCPUs (AMD EPYC), summing to 28 s.", "Its runs, timed or not, include those on the perfect crystal, and any on an element, but not those behind its hull of competing phases."]}}